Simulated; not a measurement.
{"formula": "HfNb3Co8", "space_group": "P3m1", "property": "electric field gradients and quadrupole couplings", "method": {"name": "r²SCAN", "program": "dft", "known_error": "In our tests on 74 crystals, none a known magnet or with a U, 83 quadrupole couplings lay typically 10% from the measured ones, but small ones can be far off, and in four salts with nearly degenerate d orbitals Fe's Mössbauer splittings were mostly 1.6 to 3 times too large."}, "notes": ["The gradients are for atoms at rest. Vzz is the tensor's principal value of largest size. A coupling is the size of eQVzz/h, for the isotope's tabulated quadrupole moment Q (Stone, IAEA, INDC(NDS)-0833, 2021). A site's number counts its element's sites in the structure's order.", "Spin–orbit coupling is left out, which can move the gradients at and beside Hf. In our tests it moved some heavy elements' by next to nothing, and Bi's in Bi₂Se₃ by over half.", "The gradients are those of the magnetic state, whose order, uneven filling of the orbitals or slight distortion can give a site a gradient or an asymmetry that the structure's symmetry forbids. Where it makes a site's atoms differ, the largest is given. An NQR line leaves out the hyperfine field of that order, which would split it.", "The remaining notes are on the crystal's structure and ground state.", "r²SCAN puts the magnetic metals Cr, Fe and Co too low in energy beside many of their compounds, so one that has been made can seem unstable, most of all where that element is among its competing phases.", "r²SCAN can give a metal moments that are too large, or that the real one lacks, and can choose the wrong order."], "caution": "Some of these results are doubtful; see the notes after them.", "structure": {"cell": {"a": 4.814, "c": 7.864}, "sites": [["Hf", "1a", 0, 0, 0], ["Nb", "1a", 0, 0, 0.3865], ["Nb", "1b", "1/3", "2/3", 0.4899], ["Nb", "1b", "1/3", "2/3", 0.8597], ["Co", "1c", "2/3", "1/3", 0.4398], ["Co", "1c", "2/3", "1/3", 0.9418], ["Co", "3d", 0.4976, 0.5024, 0.1854], ["Co", "3d", 0.8361, 0.1639, 0.688]], "relaxed_in": "r²SCAN", "starting_structure": "a calculated one from the Alexandria database"}, "values": {"sites": {"Hf": {"Vzz_1e21_V_per_m2": 1.05, "asymmetry": 0.0, "isotope": "177Hf", "quadrupole_coupling_size_MHz": 85.8, "highest_NQR_line_MHz": 18.4}, "Nb1": {"Vzz_1e21_V_per_m2": 3.08, "asymmetry": 0.0, "Vzz_axis": "along c (towards a neighbouring Hf)", "isotope": "93Nb", "quadrupole_coupling_size_MHz": 23.9, "highest_NQR_line_MHz": 3.98}, "Nb2": {"Vzz_1e21_V_per_m2": -1.36, "asymmetry": 0.0, "Vzz_axis": "along c (towards a neighbouring Nb)", "isotope": "93Nb", "quadrupole_coupling_size_MHz": 10.5, "highest_NQR_line_MHz": 1.75}, "Nb3": {"Vzz_1e21_V_per_m2": -2.31, "asymmetry": 0.0, "Vzz_axis": "along c (towards a neighbouring Nb)", "isotope": "93Nb", "quadrupole_coupling_size_MHz": 17.9, "highest_NQR_line_MHz": 2.98}, "Co1": {"Vzz_1e21_V_per_m2": -3.1, "asymmetry": 0.0, "isotope": "59Co", "quadrupole_coupling_size_MHz": 31.5, "highest_NQR_line_MHz": 6.75}, "Co2": {"Vzz_1e21_V_per_m2": -3.41, "asymmetry": 0.0, "isotope": "59Co", "quadrupole_coupling_size_MHz": 34.6, "highest_NQR_line_MHz": 7.41}, "Co3": {"Vzz_1e21_V_per_m2": -4.06, "asymmetry": 0.18, "isotope": "59Co", "quadrupole_coupling_size_MHz": 41.2, "highest_NQR_line_MHz": 8.8}, "Co4": {"Vzz_1e21_V_per_m2": -2.75, "asymmetry": 0.66, "isotope": "59Co", "quadrupole_coupling_size_MHz": 27.9, "highest_NQR_line_MHz": 5.7}}}, "ground_state": {"method": "r²SCAN", "program": "dft", "energy_above_hull_meV_per_atom": 43, "magnetic_order": "ferromagnetic"}, "notes_on_the_results": {"notes": ["By Löwdin's projections, Nb1's d orbitals hold 4.48 electrons, and dxy + dx²−y² − (dxz + dyz)/2 − dz² is +0.08, with z along the axis of Vzz; Nb2's d orbitals hold 4.48 electrons, and dxy + dx²−y² − (dxz + dyz)/2 − dz² is −0.03, with z along the axis of Vzz; Nb3's d orbitals hold 4.46 electrons, and dxy + dx²−y² − (dxz + dyz)/2 − dz² is −0.08, with z along the axis of Vzz. These counts move charge from anions to cations, so they compare only between sites with like neighbours, and to about 0.03 electron. A positive imbalance makes Vzz more positive, but uneven p orbitals, which aren't counted, often outweigh it.", "At Hf, Co1, Co2, Co3 and Co4, a coarser mesh of k-points may change the gradient by up to a quarter, or by 0.04 × 10²¹ V/m² where it is small."]}, "run_times": {"this_property": ["r²SCAN single point with electric field gradients, 2 runs (12 atoms, spin-polarised): 89 s (700 k-points) and 2.9 min (1,352 k-points) on 16 vCPUs (Intel Xeon).", "r²SCAN single point (12 atoms, 800 k-points, spin-polarised): 2.5 min on 16 vCPUs (Intel Xeon).", "Together these used 1.8 vCPU-hours."]}}